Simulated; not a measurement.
{"step": "Ru(dmbd)(CO)3* → Ru(dmbd)(CO)2* + CO*", "abbreviations": {"dmbd": "2,3-dimethylbutadiene, C6H10"}, "face": "RuAl(100)", "about": "Part of a network of reactions for the thermal atomic layer deposition of RuAl on itself. The slab was cut from the crystal at rev-vdW-DF2's lattice (a = 2.993 Å), and is 8.8 Å thick, with its lowest 57% of atoms held and Al outermost. In rev-vdW-DF2 it had the lowest surface energy of 8 endings of 5 low-index faces that aren't polar, each in its smallest cell, at chemical potentials midway between those of the film's equilibria with its two neighbouring solids. In rev-vdW-DF2's tests of this slab with Cl, CO and an adatom, a finer k-mesh than the energies' moved an energy of adsorption by up to 0.02 eV (0.9%), a wider cell (where the site was the same) by 0.02 eV (0.9%), and more held layers by 0.02 eV (1.2%), where the percentages are of those energies' mean size.", "method": "Plane-wave PAW DFT in our DFT code. rev-vdW-DF2 made the structures and vibrations, from starts that learned potentials proposed, and r²SCAN+rVV10, optB88-vdW and RPBE are single points on those structures. optB88-vdW is close kin to rev-vdW-DF2, so their agreement shows little, and RPBE has no dispersion, so it binds large fragments too weakly. A star marks what is adsorbed. Each fragment is alone in its cell on a clean face, where a film that grows is crowded and rough. Energies are electronic, with no zero-point energy unless they say so. The slab is Al72Ru54, with its lowest 72 atoms held, in a cell of 1.61 nm² by 27.5 Å, with a dipole correction. Its k-mesh is 2×2 shifted for structures and 3×3 for energies, which are extrapolated from a Gaussian smearing of 0.2 eV. Each energy had a search for lower electronic states. rev-vdW-DF2's also tested for a magnet, and the other methods have spin only where it found one. Wavenumbers are with the slab held still, so by the reduced mass the stretch of a bond to one of its atoms is too low, by up to about half where that atom is much the lighter. Reactants and products are each at their lowest found, and apart, from runs that aren't among those timed here. For a metal complex that any cycle doses, a whole silane, H2, O2, O3 and N2O, that is only among the forms in which it lands from the gas. Free molecules and solids were relaxed in rev-vdW-DF2 too, in cells and meshes of their own, and each method has one cutoff for them and the slab. Atoms count as bonded within 1.22 times the sum of their covalent radii plus 0.1 Å, and hollows of different stacking aren't told apart.", "search": "The learned potential PET-MAD began 18 scans and 40 guesses with the bonds half made, and refined the lowest, which it also tried at 24 other places. Another learned potential climbed from 32 copies of the lowest tops. A second search began from a low pose of Ru(dmbd)(CO)3* that DFT had relaxed, and DFT also tried pulling that apart. DFT tried 3 of the lowest paths, and a lower one may exist. Moves between sites and conformers are taken to be faster than the step. One calculator jumped between all these structures, which is the likely cause of any warning on its trajectory's energy.", "known_errors": ["Against 15 barriers of small molecules on Ru, Rh, Ir and NiAl, derived from measurements (three are those of functionals that match molecular beams, one of them RPBE), the mean absolute error was 0.41 eV (46% of the mean size) in rev-vdW-DF2, 0.50 (55%) in r²SCAN+rVV10, 0.35 (39%) in optB88-vdW and 0.16 (18%) in RPBE. On average rev-vdW-DF2 put the 7 from the gas 0.56 eV (77%) too low, the 5 splittings on the surface 0.29 eV (31%) too low and the 3 recombinations 0.28 eV (22%) too high. In rev-vdW-DF2, 29 differences between them of over 0.2 eV (0.87 on average) were 58% off, and 86% had the right sign. So rev-vdW-DF2 missed our pass mark (0.2 eV and 25%, with differences under 50% off and 85% right in sign). RPBE met it. Trends between faces are barely tested. No measured case had a halogen, a precursor or a large ligand, or was on Mo or a silicide.", "In all 26 whole reactions that were checked against tabulated enthalpies (of metal halides, carbonyls and RuO₄), all four methods put the way from the gaseous precursor to the film too far uphill, by a mean 1.6 to 1.9 eV a molecule (47% to 57% of the mean size). Their spread doesn't show this error, and how it's shared among the steps is unknown.", "A random 162 steps were searched again on PET-MAD alone, about three times as hard and from another seed. In rev-vdW-DF2 its top was over 0.1 eV lower (about 14% of a typical barrier) in 24, and that much higher in 11. Only 10 of the lower ones were converged saddles that lead to the products, and those were at most 0.5 eV lower.", "As a test of the program alone, VASP made r²SCAN+rVV10 single points on the same structures for 1099 steps of smaller fragments without spin. Its barriers differed from our DFT code's by a mean 0.004 eV (0.6% of their mean size), and by at most 0.03."], "outcome": "The top is a saddle that was converged on DFT's forces, with a negative curvature along its mode. DFT relaxations from its two sides gave the structures before and after it. Those could stop at 0.05 eV/Å, so either may be a shelf and no true minimum.", "top_above_the_reactants_eV": {"rev-vdW-DF2": 0.83, "r²SCAN+rVV10": 0.89, "optB88-vdW": 0.89, "RPBE": 0.96, "range": "0.13 eV, 15% of their mean size (0.06 eV without RPBE)"}, "top_above_the_free_molecule_eV": {"rev-vdW-DF2": -0.57, "r²SCAN+rVV10": -0.5, "optB88-vdW": -0.7, "RPBE": 1.1, "range": "1.80 eV, 251% of their mean size (0.20 eV without RPBE)", "signs": "differ, but only by RPBE's"}, "reaction_energy_eV": {"rev-vdW-DF2": -0.95, "r²SCAN+rVV10": -0.92, "optB88-vdW": -0.87, "RPBE": -1.02, "range": "0.15 eV, 16% of their mean size (0.08 eV without RPBE)", "signs": "agree"}, "rates": {"about": "By transition-state theory, at kT/h over the highest in free energy of the top and the two sides, with no tunnelling, diffusion or count of equivalent paths. Where two fragments meet, a constant is per site, and is to be multiplied by both coverages. The adsorbate's atoms vibrate harmonically on a rigid slab, with imaginary modes and those under 50 cm⁻¹ raised to that, which understates the entropy of what is loosely bound.", "°C": [200, 300, 400], "forward": {"rev-vdW-DF2_zero_point_change_to_the_top_eV": -0.01, "rev-vdW-DF2_prefactor_over_the_top_at_300_°C_per_s": "7.9e+11", "log10_rate_constant_per_s": {"rev-vdW-DF2": [3.1, 4.7, 5.7], "r²SCAN+rVV10": [2.5, 4.1, 5.3], "optB88-vdW": [2.5, 4.1, 5.3], "RPBE": [1.8, 3.5, 4.8], "range": [1.3, 1.2, 0.9], "range_without_RPBE": [0.6, 0.6, 0.4]}}, "backward": {"rev-vdW-DF2_zero_point_change_to_the_top_eV": 0.03, "rev-vdW-DF2_prefactor_over_the_top_at_300_°C_per_s": "1.1e+11", "log10_rate_constant_per_s": {"rev-vdW-DF2": [-8.1, -4.8, -2.5], "r²SCAN+rVV10": [-8.4, -5.1, -2.7], "optB88-vdW": [-7.9, -4.7, -2.4], "RPBE": [-10.2, -6.6, -4.0], "range": [2.3, 1.9, 1.6], "range_without_RPBE": [0.5, 0.4, 0.3]}}, "from_the_gas": {"about": "Of an ideal gas that is trapped at every collision, and then either leaves or takes this step, on 15 sites a nm².", "collisions_per_site_and_s_at_10_Pa": [4900.0, 4500.0, 4100.0], "log10_chance_per_collision": {"rev-vdW-DF2": [-1.0, -2.0, -2.7], "r²SCAN+rVV10": [-1.7, -2.6, -3.2], "optB88-vdW": [-0.1, -0.9, -1.8], "RPBE": [-18.8, -16.7, -15.2], "range": [18.7, 15.8, 13.4], "range_without_RPBE": [1.6, 1.7, 1.4]}}}, "in_rev-vdW-DF2": {"apart": {"Ru(dmbd)(CO)3*": "Ru to 1 Al; C to 1 Al; O to 1 Al (×2)", "Ru(dmbd)(CO)2*": "Ru to 4 Al and 1 Ru; C to 1 Al (×3)", "CO*": "C to 1 Al"}, "along_the_path": {"before": {"eV_against_the_top_on_the_structures_mesh": -0.43, "parting_Ru1–C18_Å": 2.08, "bonded": "C to 1 Al; O to 1 Al (×2)"}, "top": {"eV_against_the_top_on_the_structures_mesh": 0.0, "parting_Ru1–C18_Å": 2.67, "bonded": "Ru to 1 Al; C to 3 Al and 1 Ru; O to 1 Al (×2)"}, "after": {"eV_against_the_top_on_the_structures_mesh": -0.66, "parting_Ru1–C18_Å": 4.06, "bonded": "Ru to 2 Al; C to 1 Al; C to 2 Al and 1 Ru; O to 1 Al (×2)"}}, "at_the_top": {"bonds_to_the_slab_Å": {"Ru1–Al(s)": [2.65], "C18–Al(s)": [1.95, 2.37, 2.41], "C18–Ru(s)": [2.41], "O19–Al(s)": [1.83], "O21–Al(s)": [2.04]}, "own_bonds_Å": {"Ru1–C2": 2.23, "Ru1–C5": 2.23, "C2–C5": 1.44, "C5–C6": 1.5, "Ru1–C10": 2.19, "C5–C10": 1.43, "Ru1–C11": 2.2, "C10–C11": 1.45, "C10–C14": 1.5, "C18–O19": 1.34, "Ru1–C20": 1.84, "C20–O21": 1.21, "Ru1–C22": 1.92, "C22–O23": 1.16}, "bader_charge_e": -2.58, "bader_charges_e": {"Ru1": 0.41, "C2": -0.19, "C5": -0.07, "C6": 0.04, "C10": -0.08, "C11": -0.21, "C14": 0.04, "C18": -0.37, "O19": -1.3, "C20": 0.71, "O21": -1.31, "C22": 0.93, "O23": -1.13}, "work_function_eV": {"clean": 3.39, "with_it": 3.63}, "d_band_centre_of_the_bonded_atoms_when_clean_eV": -1.23, "largest_move_of_a_slab_atom_Å": 0.32, "wavenumbers_cm-1": "24i 41 43 62 68 81 96 110 132 155 166 169 189 195 227 247 279 316 336 372 414 431 443 448 464 483 495 511 524 535 559 583 596 711 717 770 854 877 913 977 981 1004 1018 1023 1037 1170 1236 1308 1361 1368 1403 1412 1427 1437 1440 1448 1462 1681 1970 2887 2928 2935 2945 2995 2999 3019 3028 3034 3057", "structure_Å": "Ru1 0.00 0.00 2.95; C2 1.64 -1.50 3.09; H3 1.46 -2.32 2.37; H4 2.69 -1.20 3.15; C5 0.89 -1.52 4.32; C6 1.57 -1.24 5.63; H7 1.82 -2.19 6.13; H8 2.51 -0.69 5.48; H9 0.95 -0.65 6.32; C10 -0.52 -1.72 4.21; C11 -1.00 -1.96 2.86; H12 -0.47 -2.68 2.23; H13 -2.09 -2.01 2.76; C14 -1.45 -1.70 5.39; H15 -2.47 -1.46 5.06; H16 -1.48 -2.69 5.86; H17 -1.16 -0.97 6.15; C18 0.51 1.91 1.17; O19 0.02 3.04 1.71; C20 -1.50 1.00 2.63; O21 -2.40 1.64 2.13; C22 1.11 1.39 3.68; O23 1.83 2.15 4.18; Al(s) -0.06 -0.27 0.32; Ru(s) -0.08 1.79 -1.16; Al(s) -0.10 3.95 0.12; Al(s) 2.14 1.77 0.11; Al(s) -2.26 1.82 0.10"}}, "notes": ["Ru(dmbd)(CO)3* is taken as it lands from the gas, with no full bond from its Ru to the slab. A form with one may be much lower, and may be the one in which it lands on another face.", "Whatever has over nine atoms other than H is in a wider cell than the rest. Each energy is taken against its own cell's clean slab.", "In RPBE the reactant lies above the free molecule at this structure, so that method's rates here mean little."], "run_times": ["a search for a fragment's poses with the learned potential PET-MAD (149 atoms): 1,416 s on 16 vCPUs (AMD EPYC).", "a search for a step's saddles with the learned potential PET-MAD, 2 runs (149 atoms): 3,866 to 5,298 s each on 16 vCPUs (AMD EPYC, Intel Xeon).", "rev-vdW-DF2 search for a saddle and its ends in our DFT code, with the learned potential PET-MAD choosing the steps, 4 runs (149 atoms): 1,669 to 9,627 s each on 16 vCPUs (AMD EPYC, Intel Xeon).", "rev-vdW-DF2 relaxation of a slab in our DFT code (126 atoms): 84 s on 16 vCPUs (AMD EPYC).", "rev-vdW-DF2 single point on a slab in our DFT code, with a search for lower electronic states, 3 runs (126 to 149 atoms): 52 to 442 s each on 16 vCPUs (AMD EPYC).", "r²SCAN+rVV10 single point on a slab in our DFT code, with a search for lower electronic states, 2 runs (126 to 149 atoms): 325 to 347 s each on 16 vCPUs (AMD EPYC).", "optB88-vdW single point on a slab in our DFT code, with a search for lower electronic states, 2 runs (126 to 149 atoms): 91 to 156 s each on 16 vCPUs (AMD EPYC).", "RPBE single point on a slab in our DFT code, with a search for lower electronic states, 2 runs (126 to 149 atoms): 63 to 91 s each on 16 vCPUs (AMD EPYC).", "searches for saddles and their ends with a learned potential, and not DFT (149 atoms): 39 s on one shared H100.", "rev-vdW-DF2 force constants of an adsorbate by finite differences in our DFT code, 4 runs (149 atoms): 1,245 to 1,545 s each on 16 vCPUs (AMD EPYC)."]}